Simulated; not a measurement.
{"formula": "InGeSe", "space_group": "R-3m", "property": "point defect", "of": {"defect": "Sb on Se's site"}, "method": {"name": "r²SCAN+rVV10 supercell at one k-point, searched from several starting structures in PBEsol, corrected for its size, and set against HSE06's band edges", "program": "VASP 6.6.1, with our DFT code for the band edges and the permittivity, and pydefect 0.10.1 for the correction", "known_error": "Twenty-four acceptors' levels were 0.26 eV from measured ones on average, and mostly too deep; formation energies were 0.5 eV off for Schottky and Frenkel pairs, nearly all in halides, and a like calculation of neutral oxygen vacancies was 0.8 eV off."}, "notes": ["Charges from +1 to −1 were calculated, in a supercell of 48 atoms whose images lie 10.6 Å apart. There, at one mean-value k-point, away from Γ, VASP relaxed eight defect structures with PBEsol, and then, with r²SCAN+rVV10, the best at each charge that the defect held. A relaxation stops, often at its first step in the second functional, once it is predicted to gain under 4 meV more in the first or 8 meV in the second, and that gain is counted. One that runs out of steps may have up to 50 meV left. The size correction (after Kumagai and Oba) uses a static permittivity of 8.6 to 12.0 by axis, from our DFT code's perturbation theory with r²SCAN. That functional gives this crystal a direct gap of only 0.43 eV, so the permittivity is a rough one, from a coarse k-mesh that avoids the points of high symmetry.", "Only the nearest neighbours are listed, so longer bonds may be left out."], "caution": "Some of these results are doubtful; see the notes after them.", "values": {"host_band_gap_eV": 0.75, "stable_charges": [0, -1], "transition_levels": [{"charges": "0/-1", "above_valence_band_eV": 0.02, "below_conduction_band_eV": 0.72, "kind": "shallow acceptor"}], "formation_energy_with_fermi_level_at_valence_band_top_eV": {"0": 1.16, "-1": 1.19}, "formation_energy_with_fermi_level_in_mid_gap_eV": 0.81, "growth_for_these_energies": {"favours_the_defect": "most", "chemical_potentials_from_elements_at_0_K_eV": {"Sb": 0.0, "Se": -0.91}, "in_equilibrium_with": ["the phases into which the crystal would decompose, in its place", "solid InSe from the Materials Project", "solid InSb from the Materials Project"]}}, "structure": {"cell": {"a": 4.016, "c": 35.146}, "sites": [["In", "6c", 0, 0, 0.2529], ["Ge", "6c", 0, 0, 0.1784], ["Se", "6c", 0, 0, 0.3779]], "relaxed_in": "r²SCAN+rVV10", "starting_structure": "a calculated one from the Alexandria database"}, "ground_state": {"method": "r²SCAN+rVV10", "program": "our DFT code", "energy_above_hull_meV_per_atom": 6, "magnetic_order": "none"}, "notes_on_the_results": {"notes": ["Aligned by the mean electrostatic potential, HSE06's valence-band top lies 0.15 eV below r²SCAN+rVV10's, and its conduction-band bottom 0.19 eV above r²SCAN+rVV10's, whose gap is 0.41 eV with the supercell's settings. Unless it is said below, a deep level stays put while those edges move, so its depth changes by that edge's shift.", "The level (0/−1) is shallow: no deeper state of its hole was found by a search that began in PBEsol, and a hydrogen-like model with a calculated band mass of 0.2 free-electron masses binds it by roughly 0.023 eV.", "At a charge of −1, it has 3 In at 2.76 Å, where Se had 3 In at 2.64 Å, and lies 0.4 Å off the site.", "These energies put the crystal 6 meV per atom above its competing phases of other formulas, which is within the functional's error, so it is taken as level with them, which narrows the chemical potentials' range or fixes them.", "With the Fermi level at the valence-band top, the formation energy is 1.75 eV at a charge of +1. By these runs that charge is never stable, and in a larger cell the defect may not keep it.", "The remaining notes are on the crystal's structure and ground state.", "In r²SCAN+rVV10, a gap as narrow as this crystal's is often half the real one, or less."]}, "run_times": {"this_property": ["Our DFT code, r²SCAN single point, 2 runs (6 atoms): 4 s (100 k-points) and 13 s (338 k-points) on 4 vCPUs.", "Our DFT code, r²SCAN single point with band energies, 3 runs (6 atoms): from 6 s (98 k-points, bands at 4 k-points) to 8 s (169 k-points, bands at 88 k-points) on 4 vCPUs, summing to 21 s.", "Our DFT code, HSE06 single point (6 atoms, 98 k-points): 21 s on 16 vCPUs (AMD EPYC).", "Our DFT code, r²SCAN DFPT permittivity and Born charges with their ground state (6 atoms, 64 k-points): 5.1 min on 4 vCPUs (AMD EPYC).", "Our DFT code, r²SCAN DFPT Γ-point phonons with their ground state (6 atoms, 64 k-points): 9.5 min on 4 vCPUs (AMD EPYC).", "pydefect, finite-size charge corrections, 8 runs: 2 to 4 s each on 4 vCPUs (Intel Xeon), summing to 19 s.", "Its runs, timed or not, include those on the perfect crystal, and any on an element, but not those behind its hull of competing phases."]}}